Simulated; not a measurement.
{"formula": "Li7O2Cl3", "space_group": "I4/mmm", "property": "band gap", "method": {"name": "HSE06, without phonons or spin–orbit coupling, but for the values that name the coupling", "program": "dft"}, "notes": ["Coordinates of k are in the reciprocal axes of the conventional cell."], "values": {"band_gap_eV": 6.57, "gap_type": "indirect", "valence_top_at": "zone-boundary point k = (0.5, 0.5, 0)", "conduction_bottom_at": "Γ", "least_direct_gap_eV": 6.86, "least_direct_gap_at": "zone-boundary point k = (0.5, 0, 0.5)", "band_gap_with_spin_orbit_eV": 6.57}, "structure": {"cell": {"a": 3.826, "c": 20.431}, "sites": [["Li", "2a", 0, 0, 0], ["Li", "4e", 0, 0, 0.187], ["Li", "8g", 0, 0.5, 0.0948], ["O", "4e", 0, 0, 0.0944], ["Cl", "2b", 0, 0, 0.5], ["Cl", "4e", 0, 0, 0.3102]], "relaxed_in": "r²SCAN", "starting_structure": "a calculated one, made by putting other elements into a structure from the Materials Project or the Crystallography Open Database and relaxing it with the learned potential PET-OMat"}, "ground_state": {"method": "r²SCAN", "program": "dft", "energy_above_hull_meV_per_atom": 19, "band_gap_eV": 5.79, "magnetic_order": "none"}, "notes_on_the_results": {"notes": ["Spin–orbit coupling doesn't change the gap in r²SCAN on this structure, and so is taken not to change HSE06's."], "on_the_method": {"known_error": "In our tests on 19 crystals other than halides to which it gave over 6 eV, HSE06 missed the measured gap, mostly an edge of absorption, by 0.65 eV on average, and was usually too narrow."}}, "run_times": {"this_property": ["HSE06 single point with band energies (12 atoms, 49 k-points, bands at 5 k-points): 10 s on 16 vCPUs (AMD EPYC).", "r²SCAN+SOC single point with band energies (12 atoms, 72 k-points, with a search for the band edges over many further k-points): 8 s on 16 vCPUs (Intel Xeon).", "Together these used 4.8 vCPU-minutes.", "Of these, the runs added for a study of the band edges with spin–orbit coupling (methods run: r²SCAN+SOC) used 2.1 vCPU-minutes.", "A calculation may also rest on runs that weren't added for it."]}}